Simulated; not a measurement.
{"formula": "Rb2CeO3", "space_group": "C2/m", "property": "electric field gradients and quadrupole couplings", "method": {"name": "r²SCAN", "program": "dft", "known_error": "In our tests on 74 crystals, 83 quadrupole couplings of various elements lay typically 10% from the measured ones, and within 25% four times in five, though small ones can be far off."}, "notes": ["The gradients are for atoms at rest. Vzz is the tensor's principal value of largest size. A coupling is the size of eQVzz/h, for the isotope's tabulated quadrupole moment Q (Stone, IAEA, INDC(NDS)-0833, 2021). A site's number counts its element's sites in the structure's order.", "Spin–orbit coupling is left out, which can move the gradients at and beside Ce. In our tests it moved some heavy elements' by next to nothing, and Bi's in Bi₂Se₃ by over half.", "The remaining notes are on the crystal's structure and ground state.", "The gap in r²SCAN is typically 20 to 30% too narrow, by our tests."], "caution": "The crystal's structure or ground state is in some doubt; see the notes after the results.", "structure": {"cell": {"a": 6.376, "b": 10.998, "c": 6.913, "beta": 108.3}, "sites": [["Rb", "2a", 0, 0, 0], ["Rb", "2d", 0, 0.5, 0.5], ["Rb", "4g", 0, 0.3446, 0], ["Ce", "4h", 0, 0.1671, 0.5], ["O", "4i", 0.1664, 0, 0.6838], ["O", "8j", 0.2354, 0.1993, 0.3127]], "relaxed_in": "r²SCAN", "starting_structure": "a calculated one from the Materials Project"}, "values": {"sites": {"Rb1": {"Vzz_1e21_V_per_m2": -14.8, "asymmetry": 0.37, "Vzz_axis": "at 16° to its shortest bond (to O)", "isotope": "87Rb", "quadrupole_coupling_size_MHz": 47.9, "highest_NQR_line_MHz": 24.5}, "Rb2": {"Vzz_1e21_V_per_m2": 9.31, "asymmetry": 0.14, "Vzz_axis": "at 65° to its shortest bond (to O)", "isotope": "87Rb", "quadrupole_coupling_size_MHz": 30.0, "highest_NQR_line_MHz": 15.1}, "Rb3": {"Vzz_1e21_V_per_m2": -11.6, "asymmetry": 0.22, "Vzz_axis": "at 36° to its shortest bond (to O)", "isotope": "87Rb", "quadrupole_coupling_size_MHz": 37.4, "highest_NQR_line_MHz": 18.8}, "Ce": {"Vzz_1e21_V_per_m2": 8.2, "asymmetry": 0.17}, "O1": {"Vzz_1e21_V_per_m2": -0.64, "asymmetry": 0.18, "isotope": "17O", "quadrupole_coupling_size_MHz": 0.394, "highest_NQR_line_MHz": 0.117}, "O2": {"Vzz_1e21_V_per_m2": -0.63, "asymmetry": 0.62, "isotope": "17O", "quadrupole_coupling_size_MHz": 0.391, "highest_NQR_line_MHz": 0.11}}}, "ground_state": {"method": "r²SCAN", "program": "dft", "energy_above_hull_meV_per_atom": 0, "magnetic_order": "none"}, "notes_on_the_results": {"notes": ["The remaining notes are on the crystal's structure and ground state.", "Only estimates put some other structures of this formula higher, so one may still be lower. They rest partly on a stored DFT result in the DFT code's r²SCAN+rVV10, shifted by a fit to the scale of the DFT code's r²SCAN, and partly on structures that a learned potential relaxed, and DFT didn't."]}, "run_times": {"this_property": ["r²SCAN single point with electric field gradients (12 atoms, 180 k-points): 22 s on 4 vCPUs (AMD EPYC)."]}}